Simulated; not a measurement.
{"formula": "Pb7Cl2F12", "space_group": "P-6", "property": "Bader charges", "method": {"name": "r²SCAN, with Bader's analysis of the density", "program": "our DFT code", "known_error": "In our tests on over 100 crystals, our DFT code's and VASP's mean charges of an element differed by 0.01 e in the median, and by about 0.3 e at most, in perchlorates, where our DFT code's match a calculation with all the electrons."}, "notes": ["A Bader charge is not an oxidation state: in a salt it's usually smaller, and in an alloy it also counts how the atoms share the space.", "Our own script averages the atoms' charges, and gives any maximum of the density on a bond between two like atoms of a non-metal or metalloid to those atoms.", "The values leave out spin–orbit coupling.", "The remaining notes are on the crystal's structure and ground state.", "Without spin–orbit coupling, the gap in r²SCAN of a halide of Tl or Pb is typically about 10% too narrow.", "With spin–orbit coupling a gap in r²SCAN is usually too narrow, so it needn't be nearer the real one than the gap without."], "values": {"mean_charges_e": {"Pb": 1.58, "Cl": -0.73, "F": -0.8}, "mean_basin_volumes_Å3": {"Pb": 20.3, "Cl": 27.8, "F": 13.7}}, "structure": {"cell": {"a": 10.253, "c": 3.972}, "sites": [["Pb", "1a", 0, 0, 0], ["Pb", "3j", 0.4147, 0.1069, 0], ["Pb", "3k", 0.1132, 0.7143, 0.5], ["Cl", "1c", "1/3", "2/3", 0], ["Cl", "1f", "2/3", "1/3", 0.5], ["F", "3j", 0.1135, 0.278, 0], ["F", "3j", 0.432, 0.3836, 0], ["F", "3k", 0.0374, 0.4254, 0.5], ["F", "3k", 0.2073, 0.1302, 0.5]], "relaxed_in": "r²SCAN", "starting_structure": "a measured one from the Crystallography Open Database"}, "ground_state": {"method": "r²SCAN", "program": "our DFT code", "energy_above_hull_meV_per_atom": 0, "magnetic_order": "none"}, "run_times": {"this_property": ["Our DFT code, r²SCAN single point with Bader charges (21 atoms, 160 k-points): 40 s on 4 vCPUs (AMD EPYC)."]}}